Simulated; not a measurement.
{"formula": "C6H4KN3O3S", "space_group": "P2_12_12_1", "property": "band gap", "method": {"name": "HSE06, without phonons or spin–orbit coupling, but for the values that name the coupling", "program": "dft", "known_error": "In our tests on crystals other than halides to which it gave 4 to 6 eV, HSE06 missed 14 measured band gaps by 0.4 eV on average, nearly always too narrow, and 28 edges of absorption by as much, either way."}, "notes": ["Coordinates of k are in the reciprocal axes of the conventional cell."], "structure": {"cell": {"a": 5.38, "b": 7.858, "c": 19.03}, "sites": [["K", "4a", 0.0093, 0.1745, 0.2321], ["C", "4a", 0.0596, 0.5358, 0.4512], ["C", "4a", 0.0687, 0.0471, 0.9275], ["C", "4a", 0.1023, 0.5866, 0.52], ["C", "4a", 0.1565, 0.9455, 0.0648], ["C", "4a", 0.171, 0.0924, 0.5124], ["C", "4a", 0.2146, 0.0412, 0.4437], ["O", "4a", 0.0187, 0.795, 0.6597], ["O", "4a", 0.2173, 0.053, 0.7981], ["O", "4a", 0.2291, 0.5256, 0.6791], ["N", "4a", 0.0953, 0.6789, 0.8274], ["N", "4a", 0.094, 0.1436, 0.6518], ["N", "4a", 0.1913, 0.8947, 0.1357], ["H", "4a", 0.0034, 0.1627, 0.5249], ["H", "4a", 0.0805, 0.0687, 0.4028], ["H", "4a", 0.1933, 0.5668, 0.4105], ["H", "4a", 0.2691, 0.6577, 0.5326], ["S", "4a", 0.0047, 0.1092, 0.8397]], "relaxed_in": "r²SCAN+rVV10", "starting_structure": "a measured one from the Crystallography Open Database"}, "values": {"band_gap_eV": 4.42, "gap_type": "indirect", "valence_top_at": "Γ", "conduction_bottom_at": "zone-boundary point k = (0.5, 0.5, 0)", "least_direct_gap_eV": 4.54, "least_direct_gap_at": "zone-boundary point k = (0.5, 0.5, 0)", "band_gap_with_spin_orbit_eV": 4.42}, "ground_state": {"method": "r²SCAN+rVV10", "program": "dft", "energy_above_hull_meV_per_atom": 306, "band_gap_eV": 3.54, "magnetic_order": "none"}, "notes_on_the_results": {"notes": ["Spin–orbit coupling doesn't change the gap in r²SCAN on this structure, and so is taken not to change HSE06's."]}, "run_times": {"this_property": ["HSE06 single point with band energies (72 atoms, 8 k-points, bands at 4 k-points): 44 s on 32 vCPUs (AMD EPYC).", "r²SCAN single point, 2 runs (72 atoms): 16 s (12 k-points) and 21 s (48 k-points) on 16 vCPUs (AMD EPYC).", "r²SCAN single point with band energies, 3 runs (72 atoms, 12 k-points): from 18 s (bands at 10 k-points) to 34 s (bands at 36 k-points) on 16 vCPUs (AMD EPYC), summing to 77 s.", "r²SCAN+SOC single point with band energies (72 atoms, 12 k-points, with a search for the band edges over many further k-points): 4.8 min on 16 vCPUs (AMD EPYC).", "Together these used 2.2 vCPU-hours.", "Of these, the runs added for a study of the band edges with spin–orbit coupling (methods run: r²SCAN, r²SCAN+SOC) used 1.8 vCPU-hours.", "A calculation may also rest on runs that weren't added for it."]}}